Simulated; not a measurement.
{"material": "amorphous SiO₂/largely crystalline HfO₂ with an oxide layer of 50% Al and 50% Ti, at 3.6×10¹⁴ cations/cm²", "family": "thinner and thicker dipole layers between amorphous silica and largely crystalline hafnia", "design": {"dopant": "Al", "codopant": "Ti", "share": 50, "cations": 4}, "added_cations_1e14_per_cm2": {"Al": 1.81, "Ti": 1.81}, "method": "Learned potentials made this structure. NEP89 quenched the two films, and PET-MAD relaxed them, and then, with every mass set to 25 u, melted the middle of the stack at 5000 K, held it at 3200 K for 4.5 ps, cooled it to 1400 K in 9 ps and then to 100 K, and relaxed it. r²SCAN at 500 eV (PAW, Γ point, dipole correction) then relaxed it for up to 12 steps, towards 0.12 eV/Å. Atoms tagged 0 stayed where the potentials put them, and those tagged 2 moved as one body. The undoped stacks' and crystalline oxides' values were calculated beforehand in the DFT code, with the same PAW files. A threshold shift is the vacuum step of a blank, which is the same stack with a layer of HfO₂, less this stack's. The blank's layer has as many cations as this one. What HSE06 adds to the blank is taken from a blank with eight. No cell was tested for whether bonds still join the silica to the hafnia.", "check_against_measurements": "At this dose the method failed its check. With La, Al and Y, mean shifts from the blank were 0.165 V off, where predicting no shift gives 0.166, though the three came out in the measured order. From the stack with no layer, which wasn't the check's zero, they were 0.05 V off. The measured values were interpolated or scaled from other doses, and the other elements and quantities are unchecked at this one. Measured with Al alone, in other stacks: +40 mV for each 10¹⁴/cm² (Suarez-Segovia et al., IEEE Electron Device Letters), and +0.12 V for 0.56 nm of its oxide (Zheng et al., IEEE Transactions on Electron Devices, 2022). Measured with Ti alone, in other stacks: about +0.25 V for 1 nm of its oxide (Maeng et al., Applied Physics Letters 96, 082905, 2010).", "limits": "There is no silicon channel, gate metal or fixed charge, and the layer was put at the interface by hand. The potentials have no explicit long-range electrostatics. PET-MAD's energies favour large dipoles more than r²SCAN's do, so it probably exaggerates differences between layers. The slab's free faces can set its gap. The melt's height is fixed by an assumed volume for each oxide, which the added thickness mostly repeats.", "note": "This is one small glass. Its step scatters from glass to glass by 0.6 to 1.2 V, depending on the layer, so only the mean of many is a prediction. A state's shares are as the DFT code divides it among the atoms, and another division would give other shares.", "zero_of_the_shifts": "The blank only adds HfO₂ to HfO₂, which should shift nothing, yet its vacuum step lies 0.21 ± 0.05 V from that of the stack with no layer, for an unknown cause. So the zero of these shifts is unsure by about that much, and those from the blank were mostly more negative than the measured ones.", "threshold_shift_of_all_cells_V": {"mean": 0.027, "standard_error": 0.071, "cells": 127, "mean_from_the_stack_with_no_layer": 0.244}, "r2SCAN": {"vacuum_step_hafnia_less_silica_eV": -1.815, "slab_gap_eV": 3.352, "highest_filled_state_shares": {"O": 0.92, "Si": 0.07, "Hf": 0.0, "Ti": 0.0, "Al": 0.0}, "lowest_empty_state_shares": {"O": 0.2, "Si": 0.0, "Hf": 0.04, "Ti": 0.75, "Al": 0.0}, "threshold_shift_V": 0.418, "largest_force_left_eV_per_angstrom": 0.209, "dopants": {"Al": {"effective_coordination_number": 4.79, "oxygen_bond_angstrom": 1.837, "share_of_its_oxygens_on_Si": 0.2, "share_of_its_oxygens_on_Hf": 0.7}, "Ti": {"effective_coordination_number": 4.0, "oxygen_bond_angstrom": 1.851, "share_of_its_oxygens_on_Si": 0.12, "share_of_its_oxygens_on_Hf": 0.75}}, "Si_O_Si_bridges": 40, "oxygens_on_one_Si": 15, "O_O_bonds": 0}, "structure_from_the_learned_potentials": {"cell_angstrom": [10.5, 10.5, 28.0], "elements": "O Si Si Si O O O Si O O O Si Si O Si O Si Si Si O Si O O Si O O O Si Si O O O O O Si O O Si O O Si O O O O Si O O Si O O O O Si O Si O O O Si Si O O Si O O O O O O O O O O O O O O O Hf O O O Hf O O O Hf O O Hf O Hf O O O O Hf O O O Hf O O Hf O O Hf Hf Hf O O O Hf O Hf O O O O O Hf Hf Hf Hf O O O Hf Hf O O Hf O O O Hf Hf Hf O Hf O O O O Ti O Al O O O Ti O O Al", "tags": "00111100000110111001000110100110001110100111110011010100111110001101111012212111111212121221211121122221122121122121221212122111122212221121222111111111111", "positions_angstrom": [[3.377, 3.662, 6.083], [4.443, 4.417, 7.067], [7.274, 6.71, 9.157], [4.042, 4.382, 12.961], [7.803, 9.058, 13.518], [0.217, 6.71, 12.25], [4.053, 10.207, 8.532], [3.452, 9.07, 7.529], [10.32, 10.194, 5.896], [0.429, 7.787, 7.18], [9.6, 4.135, 7.394], [9.741, 1.502, 15.012], [4.893, 0.354, 9.753], [0.727, 4.237, 5.439], [8.884, 0.164, 17.822], [4.496, 1.893, 10.011], [0.662, 8.047, 11.505], [1.226, 7.245, 8.528], [0.24, 4.218, 8.513], [7.377, 7.05, 16.84], [5.361, 7.169, 7.011], [0.87, 9.965, 8.351], [9.397, 2.346, 5.406], [9.421, 9.322, 13.441], [0.938, 1.218, 10.032], [4.699, 8.564, 6.624], [8.24, 2.283, 10.755], [9.644, 3.925, 5.807], [10.428, 0.563, 9.026], [2.141, 8.699, 11.882], [9.053, 0.065, 9.748], [4.219, 6.012, 6.944], [7.773, 5.666, 8.039], [6.551, 6.678, 6.019], [1.507, 1.964, 11.319], [4.5, 4.186, 11.403], [10.128, 3.821, 9.908], [0.819, 9.331, 6.851], [8.452, 5.825, 14.536], [2.749, 7.837, 8.366], [1.814, 3.294, 6.286], [7.9, 7.012, 10.5], [2.383, 0.878, 12.136], [3.088, 3.47, 16.614], [5.444, 4.418, 14.007], [3.17, 9.932, 12.15], [6.019, 4.172, 6.674], [0.948, 5.666, 8.624], [7.745, 0.734, 10.503], [6.492, 0.42, 9.46], [9.992, 1.498, 7.773], [10.101, 9.194, 11.996], [1.41, 1.772, 5.875], [3.865, 3.354, 10.104], [2.364, 9.515, 6.4], [7.235, 5.285, 6.529], [6.488, 1.853, 16.753], [2.349, 3.2, 10.652], [0.632, 7.842, 9.905], [9.437, 3.259, 11.268], [4.907, 5.989, 14.588], [4.112, 3.984, 8.591], [5.928, 7.349, 8.539], [10.37, 1.303, 6.192], [3.705, 5.925, 13.46], [0.19, 2.53, 12.084], [1.483, 3.366, 7.884], [7.141, 0.254, 11.898], [4.408, 9.998, 11.048], [8.92, 4.422, 12.203], [6.238, 9.696, 15.485], [8.346, 4.826, 5.413], [5.83, 1.625, 14.075], [3.49, 5.34, 20.777], [10.489, 0.089, 20.774], [9.984, 9.558, 18.154], [6.989, 7.867, 20.587], [7.128, 4.268, 16.715], [4.868, 3.966, 18.456], [3.382, 2.363, 18.333], [5.015, 6.763, 18.851], [1.565, 1.524, 18.842], [2.096, 9.125, 18.403], [10.49, 3.866, 22.162], [8.8, 1.396, 18.887], [8.738, 2.572, 22.534], [8.662, 4.036, 18.762], [1.739, 1.202, 21.056], [10.37, 4.096, 16.838], [5.239, 7.824, 22.542], [3.49, 3.864, 22.159], [7.485, 9.808, 17.864], [5.241, 1.202, 21.056], [9.778, 8.102, 14.495], [2.092, 6.704, 18.847], [2.874, 3.488, 13.595], [3.488, 2.613, 20.573], [6.763, 3.026, 15.04], [5.264, 1.47, 18.909], [1.743, 5.012, 22.593], [3.489, 0.086, 20.771], [8.74, 6.458, 21.074], [1.739, 2.572, 22.527], [8.597, 2.571, 14.602], [3.409, 5.334, 17.694], [8.74, 10.269, 22.59], [10.49, 5.342, 20.781], [6.807, 7.922, 18.533], [10.489, 9.122, 22.169], [0.203, 3.091, 18.559], [4.614, 5.837, 16.14], [5.24, 2.571, 22.528], [10.482, 2.617, 20.575], [7.664, 7.57, 14.924], [5.24, 5.011, 22.592], [0.327, 7.87, 18.515], [10.481, 7.869, 20.588], [8.737, 7.826, 22.549], [2.054, 5.825, 16.179], [6.988, 2.615, 20.574], [8.77, 6.821, 18.939], [8.739, 1.205, 21.059], [6.699, 3.072, 18.409], [5.242, 6.454, 21.07], [6.991, 3.864, 22.162], [5.251, 9.266, 18.819], [3.587, 0.735, 16.935], [1.956, 4.038, 18.734], [6.006, 10.272, 13.518], [3.49, 9.12, 22.166], [6.992, 5.34, 20.779], [1.741, 10.267, 22.587], [8.774, 5.339, 17.223], [5.238, 10.267, 22.588], [1.737, 7.826, 22.541], [8.741, 5.013, 22.594], [5.527, 0.012, 17.149], [1.661, 3.861, 15.191], [6.99, 9.12, 22.168], [9.287, 0.875, 16.448], [1.74, 6.455, 21.07], [6.99, 0.087, 20.774], [3.487, 7.865, 20.585], [1.637, 8.584, 15.526], [0.515, 5.321, 14.327], [2.612, 9.592, 16.687], [10.242, 6.883, 16.847], [3.734, 8.214, 18.791], [4.019, 8.588, 16.885], [0.709, 2.135, 15.163], [4.049, 9.783, 13.495], [0.835, 6.944, 15.35], [5.902, 7.155, 14.184], [9.796, 0.28, 13.978], [9.674, 5.621, 13.178]]}, "structure_after_r2SCAN": {"cell_angstrom": [10.5, 10.5, 28.0], "elements": "O Si Si Si O O O Si O O O Si Si O Si O Si Si Si O Si O O Si O O O Si Si O O O O O Si O O Si O O Si O O O O Si O O Si O O O O Si O Si O O O Si Si O O Si O O O O O O O O O O O O O O O Hf O O O Hf O O O Hf O O Hf O Hf O O O O Hf O O O Hf O O Hf O O Hf Hf Hf O O O Hf O Hf O O O O O Hf Hf Hf Hf O O O Hf Hf O O Hf O O O Hf Hf Hf O Hf O O O O Ti O Al O O O Ti O O Al", "tags": "00111100000110111001000110100110001110100111110011010100111110001101111012212111111212121221211121122221122121122121221212122111122212221121222111111111111", "positions_angstrom": [[3.377, 3.662, 6.083], [4.443, 4.417, 7.067], [7.245, 6.673, 9.177], [4.483, 4.38, 12.834], [8.22, 9.358, 13.674], [0.422, 6.712, 12.243], [4.053, 10.207, 8.532], [3.452, 9.07, 7.529], [10.32, 10.194, 5.896], [0.429, 7.787, 7.18], [9.6, 4.135, 7.394], [10.297, 1.555, 14.93], [4.947, 0.33, 9.722], [0.727, 4.237, 5.439], [9.483, 0.256, 17.748], [4.538, 1.858, 9.986], [0.858, 8.05, 11.504], [1.226, 7.245, 8.528], [0.24, 4.218, 8.513], [7.948, 7.147, 16.786], [5.361, 7.169, 7.011], [0.87, 9.965, 8.351], [9.397, 2.346, 5.406], [9.832, 9.44, 13.454], [0.973, 1.234, 10.001], [4.699, 8.564, 6.624], [8.312, 2.26, 10.884], [9.644, 3.925, 5.807], [10.428, 0.563, 9.026], [2.337, 8.656, 11.951], [9.081, 0.064, 9.771], [4.219, 6.012, 6.944], [7.773, 5.666, 8.039], [6.551, 6.678, 6.019], [1.612, 1.931, 11.285], [4.749, 4.177, 11.25], [10.142, 3.802, 9.914], [0.819, 9.331, 6.851], [8.974, 5.865, 14.673], [2.749, 7.837, 8.366], [1.814, 3.294, 6.286], [7.859, 6.949, 10.526], [2.497, 0.839, 12.086], [3.689, 3.522, 16.488], [5.97, 4.393, 13.748], [3.343, 9.93, 12.158], [6.019, 4.172, 6.674], [0.948, 5.666, 8.624], [7.784, 0.74, 10.504], [6.548, 0.447, 9.442], [9.992, 1.498, 7.773], [10.305, 9.209, 11.945], [1.41, 1.772, 5.875], [3.952, 3.331, 10.074], [2.364, 9.515, 6.4], [7.235, 5.285, 6.529], [7.199, 1.971, 16.7], [2.461, 3.196, 10.686], [0.725, 7.859, 9.922], [9.542, 3.248, 11.316], [5.499, 5.968, 14.35], [4.112, 3.984, 8.591], [5.928, 7.349, 8.539], [10.37, 1.303, 6.192], [4.218, 5.939, 13.32], [0.322, 2.518, 12.08], [1.483, 3.366, 7.884], [7.154, 0.189, 11.863], [4.499, 9.943, 10.998], [9.111, 4.42, 12.302], [6.545, 9.526, 15.522], [8.346, 4.826, 5.413], [6.302, 1.586, 14.27], [4.125, 5.464, 20.672], [11.124, 0.213, 20.669], [10.557, 9.639, 18.091], [7.623, 7.991, 20.482], [7.704, 4.357, 16.597], [5.47, 4.077, 18.307], [3.99, 2.462, 18.202], [5.663, 6.824, 18.788], [2.188, 1.666, 18.745], [2.643, 9.247, 18.222], [11.124, 3.99, 22.058], [9.44, 1.5, 18.792], [9.373, 2.696, 22.429], [9.269, 4.154, 18.622], [2.374, 1.327, 20.952], [10.991, 4.19, 16.722], [5.873, 7.949, 22.438], [4.125, 3.988, 22.055], [8.066, 9.93, 17.805], [5.876, 1.326, 20.952], [10.171, 8.195, 14.473], [2.723, 6.825, 18.772], [3.367, 3.491, 13.534], [4.123, 2.737, 20.468], [7.321, 3.12, 14.958], [5.884, 1.59, 18.809], [2.378, 5.136, 22.489], [4.124, 0.21, 20.666], [9.374, 6.582, 20.969], [2.373, 2.696, 22.423], [9.126, 2.602, 14.525], [4.07, 5.478, 17.496], [9.374, 10.393, 22.486], [11.125, 5.466, 20.676], [7.362, 8.041, 18.441], [11.123, 9.246, 22.064], [0.845, 3.243, 18.47], [5.297, 5.754, 15.908], [5.874, 2.695, 22.424], [11.117, 2.741, 20.471], [8.104, 7.69, 14.893], [5.875, 5.135, 22.488], [0.908, 7.959, 18.408], [11.115, 7.993, 20.483], [9.371, 7.95, 22.444], [2.652, 5.903, 15.993], [7.623, 2.739, 20.469], [9.406, 6.927, 18.836], [9.374, 1.329, 20.954], [7.325, 3.22, 18.32], [5.876, 6.578, 20.966], [7.626, 3.988, 22.057], [5.74, 9.316, 18.547], [4.217, 0.651, 16.847], [2.602, 4.178, 18.586], [6.271, 10.281, 13.581], [4.124, 9.244, 22.061], [7.626, 5.464, 20.674], [2.375, 10.391, 22.483], [9.364, 5.447, 17.05], [5.873, 10.391, 22.484], [2.371, 7.95, 22.436], [9.376, 5.137, 22.49], [6.184, 0.213, 17.074], [2.189, 3.918, 15.136], [7.624, 9.244, 22.064], [9.822, 0.876, 16.323], [2.374, 6.579, 20.966], [7.625, 0.211, 20.669], [4.122, 7.989, 20.481], [2.142, 8.639, 15.326], [1.008, 5.315, 14.219], [3.269, 9.448, 16.499], [10.875, 6.949, 16.741], [4.236, 8.21, 18.677], [4.296, 8.067, 16.831], [1.248, 2.198, 15.117], [4.274, 9.875, 13.494], [1.387, 6.975, 15.197], [6.498, 7.128, 13.916], [10.42, 0.359, 13.873], [10.038, 5.562, 13.22]]}, "run_times": ["melt and quench of 2 cells with the learned potential PET-MAD, 64 runs (155 atoms): 1,878 to 4,129 s each on 4 vCPUs (AMD EPYC, Intel Xeon).", "r²SCAN relaxation, 128 runs (155 atoms): 105 to 705 s each on 16 vCPUs (AMD EPYC, Intel Xeon).", "HSE06 single point, 4 runs (155 atoms): 358 to 824 s each on 16 vCPUs (AMD EPYC, Intel Xeon)."]}